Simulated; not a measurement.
{"formula": "Sb8Se3S9", "space_group": "P-1", "property": "point defect", "of": {"defect": "interstitial S"}, "method": {"name": "HSE06 supercell at one k-point, with the atoms held where r²SCAN+rVV10 left them after a search in PBEsol, and corrected for its size", "program": "VASP 6.6.1, with our DFT code for the band gap and the permittivities, and pydefect 0.10.1 for the correction", "known_error": "This sort of defect wasn't checked systematically, but donors' levels deeper than 0.1 eV were 0.3 eV from measured ones on average, and anion vacancies' 0.5 eV."}, "notes": ["Charges from +4 to −2 were calculated, in a supercell of 80 atoms whose images lie 12.2 Å apart. There, at one mean-value k-point, away from Γ, VASP relaxed 23 defect structures with PBEsol, and then, with r²SCAN+rVV10, the best at each charge that the defect held. A relaxation stops, often at its first step in the second functional, once it is predicted to gain under 4 meV more in the first or 8 meV in the second, and that gain is counted. One that runs out of steps may have up to 50 meV left. The size correction (after Kumagai and Oba) uses a static permittivity of 12 to 106 by axis.", "The search stops at a charge of +4, though the defect has more electrons to lose. So a level may be missing where the Fermi level is low.", "Only its likeliest places were calculated, so a lower one may have been missed. Only the nearest neighbours are listed, so longer bonds may be left out.", "The remaining notes are on the crystal's structure and ground state.", "The gap in r²SCAN+rVV10 is typically 20 to 30% too narrow, by our tests."], "structure": {"cell": {"a": 7.746, "b": 11.295, "c": 12.222, "alpha": 90.31, "beta": 108.35, "gamma": 90}, "sites": [["Sb", "2i", 0.0511, 0.4671, 0.3536], ["Sb", "2i", 0.113, 0.3342, 0.9701], ["Sb", "2i", 0.1396, 0.8228, 0.5312], ["Sb", "2i", 0.2049, 0.96, 0.1508], ["Sb", "2i", 0.3083, 0.0334, 0.8532], ["Sb", "2i", 0.3606, 0.168, 0.473], ["Sb", "2i", 0.3928, 0.6721, 0.0293], ["Sb", "2i", 0.4448, 0.5336, 0.6462], ["Se", "2i", 0.0186, 0.1958, 0.7832], ["Se", "2i", 0.0961, 0.8691, 0.944], ["Se", "2i", 0.2711, 0.3048, 0.2863], ["S", "2i", 0.0633, 0.0613, 0.3783], ["S", "2i", 0.1461, 0.3757, 0.5458], ["S", "2i", 0.187, 0.5591, 0.1204], ["S", "2i", 0.2284, 0.6893, 0.7044], ["S", "2i", 0.3143, 0.4431, 0.8739], ["S", "2i", 0.3492, 0.6203, 0.4515], ["S", "2i", 0.3983, 0.1231, 0.0468], ["S", "2i", 0.4345, 0.9414, 0.6212], ["S", "2i", 0.4776, 0.8063, 0.2051]], "relaxed_in": "r²SCAN+rVV10", "starting_structure": "an ordered model of a disordered alloy, made by putting other elements into a structure from the Materials Project or the Crystallography Open Database and relaxing it with the learned potential PET-OMat"}, "values": {"host_band_gap_eV": 1.68, "stable_charges": [4, 0, -2], "further_charges_may_be_stable": true, "transition_levels": [{"charges": "+4/0", "above_valence_band_eV": 0.4, "below_conduction_band_eV": 1.29}, {"charges": "0/-2", "above_valence_band_eV": 1.21, "below_conduction_band_eV": 0.47}]}, "ground_state": {"method": "r²SCAN+rVV10", "program": "our DFT code", "energy_above_hull_meV_per_atom": 4, "magnetic_order": "none"}, "notes_on_the_results": {"notes": ["VASP then ran HSE06 on eight of the defect's structures and on the perfect cell, with the atoms held. Those are the states that were stable in r²SCAN or might become so, and the hybrid hasn't tested any other charge. The valence-band top is the perfect cell's highest level, moved by r²SCAN's step from its k-point to the true top, and the gap of 1.7 eV is HSE06's by our DFT code. These values leave out spin–orbit coupling, which narrows the ground state's gap by 0.04 eV.", "As the Fermi level rises through the gap, the defect's charge goes from +4 to 0, then −2. (+4/0) lies 0.40 eV above the valence-band top and 1.29 eV below the conduction-band bottom. It takes more than one electron at once (negative U), and there the charge +3 lies 0.08 eV higher, +2 lies 0.13 eV higher and +1 lies 0.28 eV higher. (0/−2) lies 1.21 eV above the valence-band top and 0.47 eV below the conduction-band bottom. It takes more than one electron at once (negative U), and there the charge −1 lies 0.91 eV higher.", "Counting from the valence-band top, the study from r²SCAN+rVV10's energies, in the same gap, has (+4/0) at 0.42 eV; (0/−2) at 1.10 eV.", "At a charge of −2, it has 4 Sb at 2.51 to 2.79 Å and 2 S at 2.89 Å. At a charge of 0, it has 1 S at 2.03 Å and 1 Sb at 2.48 Å, and one S atom has moved 1.1 Å away from it. At a charge of +4, it has 1 S at 2.00 Å, and one Se atom has moved 1.0 Å away from it."]}, "run_times": {"this_property": ["Our DFT code, r²SCAN single point, 2 runs (40 atoms): 12 s (12 k-points) and 31 s (45 k-points) on 16 vCPUs (AMD EPYC).", "Our DFT code, r²SCAN single point with band energies, 6 runs (40 atoms): from 18 s (12 k-points, bands at 15 k-points) to 62 s (12 k-points, bands at 69 k-points) on 16 vCPUs (AMD EPYC), summing to 3.8 min.", "Our DFT code, HSE06 single point with band energies (40 atoms, 6 k-points, bands at 5 k-points): 7.8 min on 32 vCPUs (AMD EPYC).", "Our DFT code, r²SCAN DFPT Γ-point phonons, permittivity and Born charges with their ground state (40 atoms, 24 k-points, further k-points of its own for the field's response): 13 min on 16 vCPUs (AMD EPYC).", "Our DFT code, r²SCAN DFPT Γ-point phonons with their ground state (40 atoms, 90 k-points): 33 min on 16 vCPUs (AMD EPYC).", "pydefect, finite-size charge corrections, 40 runs: 2 to 8 s each on 4 vCPUs, summing to 2.5 min.", "Its runs, timed or not, include those on the perfect crystal, and the semilocal search for the defect's structures."]}}